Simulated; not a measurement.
{"formula": "PtP2", "space_group": "Pnnm", "property": "band gap", "method": {"name": "HSE06, without phonons or spin–orbit coupling, but for the values that name the coupling", "program": "dft", "known_error": "In our tests on nine compounds of Pd, Pt or Ir without moments, none an oxide, fluoride or chloride, HSE06 missed the measured gap by 0.3 eV on average, either way."}, "notes": ["HSE06's band edges were sought on its k-mesh, at points where the ground state's bands lie at or near their edges, and where its own levels pointed to a narrower gap. So a place that symmetry doesn't fix is usually taken from those bands, and is only rough.", "The change that spin–orbit coupling makes to the gap is from HSE06 made self-consistent with it.", "Coordinates of k are in the reciprocal axes of the conventional cell."], "caution": "The crystal's structure or ground state is in some doubt; see the notes after the results.", "values": {"band_gap_eV": 0.51, "gap_type": "indirect", "valence_top_at": "near k = (0.39, 0.01, 0)", "conduction_bottom_at": "zone-boundary point k = (0, 0.5, 0.5)", "least_direct_gap_eV": 1.69, "least_direct_gap_at": "zone-boundary point k = (0.5, 0.5, 0)", "band_gap_with_spin_orbit_eV": 0.5, "least_direct_gap_with_spin_orbit_eV": 1.65}, "structure": {"cell": {"a": 4.542, "b": 5.733, "c": 3.701}, "sites": [["Pt", "2a", 0, 0, 0], ["P", "4g", 0.1938, 0.386, 0]], "relaxed_in": "r²SCAN", "starting_structure": "a calculated one from the Alexandria database"}, "ground_state": {"method": "r²SCAN", "program": "dft", "energy_above_hull_meV_per_atom": 40, "band_gap_eV": 0.17, "band_gap_with_spin_orbit_eV": 0.15, "magnetic_order": "none"}, "notes_on_the_results": {"notes": ["The remaining notes are on the crystal's structure and ground state.", "The crystal lies 40 meV per atom above another structure of this formula, a measured one (COD 9015002) in space group Pa-3."]}, "run_times": {"this_property": ["HSE06 single point with band energies, 2 runs (6 atoms): 6 s (54 k-points, bands at 3 k-points) and 18 s (180 k-points, bands at 9 k-points) on 16 vCPUs (AMD EPYC).", "HSE06+SOC single point with band energies (6 atoms, 54 k-points, bands at 3 k-points): 28 s on 16 vCPUs (AMD EPYC).", "Together these used 14 vCPU-minutes."]}}